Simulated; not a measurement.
{"material": "amorphous Hf₀.₆Y₀.₄O₁.₈ on SiGe₃", "family": "amorphous insulators on silicon, germanium and other cubic channels", "design": {"channel": "SiGe3", "host": "Hf", "guest": "Y", "share": 0.4, "nitrogen": 0}, "what": "one cell of amorphous Hf₀.₆Y₀.₄O₁.₈", "formula": "Hf21Y14O63", "method": "Quenched from the melt with the learned potential PET-MAD, which also gave the vibrations, and relaxed with its cell in r²SCAN (our DFT code). The gap with vibrations is from one snapshot, so its difference from the gap at rest is noisy. A gap is at Γ. It passes over one filled level for every 20 anions, and up to as many empty ones that are spread over fewer than ten atoms. The optical permittivity is from r²SCAN in VASP.", "check_against_measurements": {"summary": "This method failed its check, against internal photoemission from one group on 12 channels and photoemission from seven groups on silicon. Between channels, a change in the insulator's conduction edge over the channel's valence edge was 0.68 eV off (root mean square), where 0.5 was allowed and predicting no change gives 0.70. A change of insulator was 0.69 eV off for electrons, against 0.64, and 0.87 for holes, against 0.92. Without silica, both were about twice as far off as predicting no change. Against internal photoemission, the conduction edges of insulators other than silica lay 0.5 eV too low on silicon, on average, and 0.5 eV too high on germanium. Barriers for holes were 0.7 eV too high on average, and Al₂O₃'s and HfO₂'s on silicon 0.9 to 2.3 eV too high. Nine of the alloy channels weren't compared, SiGe among them. The channel's gap, which the barrier for electrons subtracts, is unchecked, as are the density, the permittivity and the bonds.", "properties": {}}, "caveats": ["By our own rule, a cell is partly crystallised if its cations' strongest Bragg peak is over half a perfect crystal's. Glassy ones have 0.15 to 0.4 of it, and some lie between.", "The hybrid's gaps of these glasses can miss those of real films by about 2 eV either way. Silica's is 9.9 eV against a measured 8.9 (Afanas'ev and Stesmans, 2000)."], "quench_ps": 13.8, "partly_crystallised": false, "density_g_cm3": 7.537, "optical_permittivity_zz": 3.978, "gap_ev": {"r2scan": 4.661, "hse06": 5.675, "dielectric_dependent_pbe0": 6.43, "dielectric_dependent_pbe0_with_vibrations": 6.273}, "cations": {"Hf": {"anions_around": 6.333, "median_bond_angstrom": 2.103}, "Y": {"anions_around": 7.071, "median_bond_angstrom": 2.303}}, "largest_force_left_ev_angstrom": 0.025, "structure_from_learned_potential": {"lattice_angstrom": [[11.003, 0.0, 0.0], [0.0, 11.003, 0.0], [0.0, 0.0, 11.003]], "sites_fractional": [["O", 0.5706, 0.1778, 0.6187], ["Y", 0.1325, 0.219, 0.4457], ["O", 0.1798, 0.8427, 0.9341], ["O", 0.5582, 0.4043, 0.522], ["Hf", 0.3294, 0.7415, 0.8586], ["Y", 0.0699, 0.745, 0.6004], ["O", 0.2017, 0.4337, 0.3933], ["Y", 0.4268, 0.241, 0.8392], ["O", 0.5966, 0.1413, 0.8787], ["O", 0.2563, 0.8071, 0.6956], ["Hf", 0.6647, 0.0347, 0.2685], ["O", 0.7654, 0.5625, 0.9134], ["O", 0.8136, 0.0508, 0.8546], ["O", 0.3316, 0.5053, 0.6284], ["O", 0.48, 0.6274, 0.4655], ["Hf", 0.8938, 0.733, 0.3179], ["Hf", 0.9493, 0.0064, 0.1709], ["Hf", 0.6736, 0.0659, 0.7271], ["O", 0.442, 0.3682, 0.0385], ["Hf", 0.3629, 0.4199, 0.4601], ["O", 0.769, 0.0188, 0.1063], ["O", 0.8102, 0.6755, 0.1747], ["Y", 0.1814, 0.0297, 0.6823], ["Hf", 0.8885, 0.4396, 0.9608], ["O", 0.2177, 0.5943, 0.8697], ["O", 0.122, 0.3234, 0.6283], ["O", 0.9861, 0.6273, 0.9926], ["O", 0.0449, 0.0452, 0.3296], ["O", 0.7986, 0.1664, 0.3433], ["Y", 0.943, 0.2445, 0.7109], ["O", 0.2501, 0.0339, 0.4871], ["O", 0.6375, 0.9004, 0.6757], ["Hf", 0.2919, 0.4757, 0.0122], ["O", 0.4645, 0.6912, 0.7264], ["O", 0.9215, 0.1854, 0.1035], ["O", 0.5346, 0.4234, 0.8113], ["O", 0.3318, 0.0517, 0.2119], ["O", 0.2061, 0.3499, 0.1307], ["O", 0.7986, 0.1314, 0.6139], ["Y", 0.2103, 0.9188, 0.3233], ["Hf", 0.6915, 0.2467, 0.4895], ["Hf", 0.3636, 0.7452, 0.5574], ["Hf", 0.599, 0.5264, 0.3448], ["O", 0.7391, 0.3581, 0.0761], ["O", 0.1125, 0.0342, 0.0794], ["O", 0.4162, 0.6188, 0.9873], ["Y", 0.4961, 0.7687, 0.1197], ["O", 0.6897, 0.6041, 0.6499], ["Hf", 0.8272, 0.722, 0.0057], ["Y", 0.1225, 0.2221, 0.9925], ["O", 0.9067, 0.7965, 0.4994], ["O", 0.6884, 0.0004, 0.4576], ["O", 0.7271, 0.3939, 0.3485], ["O", 0.0239, 0.565, 0.6567], ["O", 0.4521, 0.4141, 0.3032], ["O", 0.8212, 0.2887, 0.874], ["O", 0.0274, 0.9018, 0.7032], ["Y", 0.5917, 0.4973, 0.0059], ["Hf", 0.85, 0.3115, 0.2316], ["O", 0.8453, 0.8024, 0.8328], ["O", 0.0318, 0.1143, 0.5749], ["O", 0.2609, 0.3602, 0.868], ["Hf", 0.4278, 0.09, 0.5198], ["O", 0.3647, 0.1065, 0.6958], ["O", 0.1882, 0.5834, 0.1364], ["O", 0.9831, 0.5776, 0.3653], ["O", 0.9572, 0.4301, 0.1304], ["Hf", 0.2878, 0.9785, 0.0466], ["Y", 0.427, 0.2348, 0.1987], ["O", 0.9517, 0.8661, 0.0354], ["O", 0.5756, 0.8756, 0.2722], ["O", 0.7321, 0.6492, 0.4047], ["O", 0.0317, 0.3865, 0.858], ["O", 0.8356, 0.9149, 0.2957], ["Y", 0.854, 0.5368, 0.5377], ["O", 0.0616, 0.108, 0.8319], ["Hf", 0.5293, 0.5178, 0.6646], ["O", 0.0493, 0.8066, 0.2367], ["Y", 0.6346, 0.8201, 0.4675], ["O", 0.4167, 0.874, 0.9544], ["O", 0.2153, 0.7572, 0.4587], ["O", 0.5407, 0.1573, 0.3733], ["O", 0.0032, 0.3192, 0.3284], ["O", 0.4461, 0.8929, 0.5066], ["Hf", 0.0936, 0.4686, 0.2537], ["Hf", 0.7346, 0.171, 0.0002], ["Y", 0.663, 0.7465, 0.7872], ["Hf", 0.1589, 0.4592, 0.7375], ["O", 0.5698, 0.5929, 0.1852], ["Hf", 0.9601, 0.9443, 0.8631], ["O", 0.5999, 0.1628, 0.1388], ["O", 0.8178, 0.3542, 0.5777], ["O", 0.2816, 0.8181, 0.1562], ["O", 0.642, 0.7472, 0.9849], ["Hf", 0.1121, 0.7398, 0.0744], ["O", 0.3376, 0.2462, 0.4696], ["Y", 0.8942, 0.0067, 0.4756], ["O", 0.3125, 0.1411, 0.971]]}, "structure_after_r2scan": {"lattice_angstrom": [[11.135, 0.114, 0.075], [0.114, 10.898, -0.23], [0.075, -0.23, 10.901]], "sites_fractional": [["O", 0.5672, 0.1736, 0.6217], ["Y", 0.1325, 0.2166, 0.4469], ["O", 0.1766, 0.8498, 0.925], ["O", 0.5564, 0.3959, 0.523], ["Hf", 0.3277, 0.7381, 0.8555], ["Y", 0.0727, 0.7349, 0.5787], ["O", 0.2044, 0.448, 0.4008], ["Y", 0.4249, 0.2419, 0.8412], ["O", 0.5975, 0.1451, 0.8807], ["O", 0.2525, 0.7975, 0.6918], ["Hf", 0.6668, 0.0354, 0.2665], ["O", 0.7574, 0.5673, 0.9203], ["O", 0.8131, 0.0482, 0.8528], ["O", 0.3321, 0.498, 0.6382], ["O", 0.4782, 0.6196, 0.4684], ["Hf", 0.8937, 0.7314, 0.3134], ["Hf", 0.9496, 0.0051, 0.1713], ["Hf", 0.6748, 0.0662, 0.7266], ["O", 0.4424, 0.3617, 0.038], ["Hf", 0.3641, 0.422, 0.4597], ["O", 0.7714, 0.0135, 0.103], ["O", 0.8135, 0.6616, 0.1713], ["Y", 0.1788, 0.0299, 0.6818], ["Hf", 0.8862, 0.4465, 0.9681], ["O", 0.2091, 0.603, 0.8914], ["O", 0.1258, 0.3204, 0.6324], ["O", 0.9786, 0.6241, 0.9883], ["O", 0.0429, 0.0425, 0.3325], ["O", 0.8003, 0.1679, 0.3403], ["Y", 0.9414, 0.2477, 0.7153], ["O", 0.2501, 0.0327, 0.4829], ["O", 0.6446, 0.8964, 0.6744], ["Hf", 0.2949, 0.4764, 0.0198], ["O", 0.4647, 0.6939, 0.7238], ["O", 0.919, 0.1809, 0.1043], ["O", 0.5346, 0.4201, 0.8123], ["O", 0.3374, 0.0449, 0.2074], ["O", 0.2163, 0.3464, 0.141], ["O", 0.7989, 0.1335, 0.619], ["Y", 0.2079, 0.9152, 0.314], ["Hf", 0.6907, 0.2432, 0.4942], ["Hf", 0.3676, 0.7514, 0.5536], ["Hf", 0.6001, 0.5286, 0.3429], ["O", 0.7424, 0.3634, 0.0881], ["O", 0.1142, 0.039, 0.0895], ["O", 0.4202, 0.6148, 0.9834], ["Y", 0.4925, 0.7731, 0.1192], ["O", 0.6871, 0.5971, 0.6522], ["Hf", 0.8216, 0.7313, 0.0094], ["Y", 0.1157, 0.2253, 0.9995], ["O", 0.9056, 0.8004, 0.4959], ["O", 0.6926, 0.01, 0.4586], ["O", 0.7357, 0.4026, 0.3589], ["O", 0.0269, 0.5649, 0.6545], ["O", 0.457, 0.415, 0.302], ["O", 0.8202, 0.2911, 0.8806], ["O", 0.028, 0.8969, 0.6915], ["Y", 0.5913, 0.4874, 0.0074], ["Hf", 0.8552, 0.3138, 0.2371], ["O", 0.8437, 0.797, 0.8307], ["O", 0.0323, 0.1147, 0.5774], ["O", 0.2574, 0.3653, 0.8737], ["Hf", 0.4239, 0.0951, 0.5157], ["O", 0.355, 0.1184, 0.6893], ["O", 0.1828, 0.5825, 0.1405], ["O", 0.9875, 0.5836, 0.3723], ["O", 0.97, 0.4194, 0.1287], ["Hf", 0.2835, 0.9797, 0.0402], ["Y", 0.4251, 0.2327, 0.2014], ["O", 0.9567, 0.8662, 0.0291], ["O", 0.5768, 0.8785, 0.2735], ["O", 0.7311, 0.6535, 0.4042], ["O", 0.0273, 0.3896, 0.8581], ["O", 0.8352, 0.9128, 0.2927], ["Y", 0.849, 0.5331, 0.5351], ["O", 0.0568, 0.1058, 0.8364], ["Hf", 0.5285, 0.5136, 0.6677], ["O", 0.0468, 0.8014, 0.2285], ["Y", 0.6394, 0.8291, 0.4695], ["O", 0.4148, 0.872, 0.946], ["O", 0.2267, 0.759, 0.4469], ["O", 0.5434, 0.1582, 0.3731], ["O", 0.0063, 0.3232, 0.335], ["O", 0.4508, 0.8989, 0.5115], ["Hf", 0.0995, 0.4681, 0.2586], ["Hf", 0.736, 0.1687, 0.0027], ["Y", 0.6596, 0.7465, 0.7918], ["Hf", 0.1552, 0.4608, 0.7416], ["O", 0.5678, 0.5972, 0.1855], ["Hf", 0.9592, 0.9382, 0.8543], ["O", 0.602, 0.1631, 0.1392], ["O", 0.8174, 0.3527, 0.5822], ["O", 0.278, 0.8127, 0.1419], ["O", 0.6437, 0.7699, 0.9919], ["Hf", 0.1113, 0.7328, 0.0577], ["O", 0.3347, 0.2457, 0.449], ["Y", 0.8972, 0.0062, 0.4777], ["O", 0.3041, 0.1395, 0.964]]}, "run_times": ["r²SCAN and HSE06 on the channel's crystal in our DFT code (8 atoms): 227 s on 16 vCPUs (AMD EPYC).", "melt, quench and vibrations of the glass with PET-MAD, 6 runs (98 atoms): 840 to 2,574 s each on 4 vCPUs (AMD EPYC, Intel Xeon).", "r²SCAN relaxation of the glass in our DFT code, 6 runs (98 atoms): 110 to 1,325 s each on 16 vCPUs (AMD EPYC, Intel Xeon).", "levels of the glass in our DFT code, once with HSE06 and twice with dielectric-dependent PBE0, 6 runs (98 atoms): 412 to 1,794 s each on 16 vCPUs (AMD EPYC, Intel Xeon).", "melt and quench of the insulator on the channel with PET-MAD, 10 runs (216 atoms): 558 to 993 s each on 16 vCPUs (AMD EPYC, Intel Xeon).", "r²SCAN relaxation of the stack in our DFT code, 10 runs (216 atoms): 238 to 813 s each on 16 vCPUs (AMD EPYC, Intel Xeon)."]}